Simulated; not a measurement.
{"formula": "ScSbO4", "space_group": "P2_1/c", "property": "band gap", "method": {"name": "HSE06, without phonons or spin–orbit coupling, but for the values that name the coupling", "program": "dft", "known_error": "In our tests on crystals other than halides to which it gave 4 to 6 eV, HSE06 missed 14 measured band gaps by 0.4 eV on average, nearly always too narrow, and 28 edges of absorption by as much, either way."}, "notes": ["The change that spin–orbit coupling makes to the gap is from HSE06 made self-consistent with it."], "structure": {"cell": {"a": 5.707, "b": 4.729, "c": 5.656, "beta": 111.65}, "sites": [["Sc", "2a", 0, 0, 0], ["Sb", "2d", 0.5, 0, 0.5], ["O", "4e", 0.1703, 0.18, 0.3637], ["O", "4e", 0.3566, 0.7119, 0.6685]], "relaxed_in": "r²SCAN", "starting_structure": "a calculated one from the Open Quantum Materials Database"}, "values": {"band_gap_eV": 4.09, "gap_type": "direct", "valence_top_at": "Γ", "conduction_bottom_at": "Γ", "least_direct_gap_eV": 4.09, "band_gap_with_spin_orbit_eV": 4.09, "least_direct_gap_with_spin_orbit_eV": 4.09}, "ground_state": {"method": "r²SCAN", "program": "dft", "energy_above_hull_meV_per_atom": 0, "band_gap_eV": 3.0, "band_gap_with_spin_orbit_eV": 3.0, "magnetic_order": "none"}, "run_times": {"this_property": ["HSE06 single point, 2 runs (12 atoms): 9 s (30 k-points) and 18 s (64 k-points) on 16 vCPUs.", "HSE06+SOC single point (12 atoms, 30 k-points): 39 s on 16 vCPUs (AMD EPYC).", "Together these used 18 vCPU-minutes."]}}